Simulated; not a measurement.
{"subject": "A step of wet etching: the Si–Si bond of Si(GeH₃)(SiH₃)(OH)–SiH₃, attacked in water by HF₂⁻, with 3 further water molecules", "context": "The cluster is a free molecule that stands for one site of SiGe, with no lattice to hold it. The etchant is met in buffered and dilute HF. Clusters and etchants are crossed systematically, so this needn't be a workable etch, and one step's rate isn't a film's etch rate.", "cluster_smiles": "O[Si:1]([SiH3])([GeH3])[SiH3:2]", "etchant_smiles": "[F-:3].F", "numbered_atoms": "1 is the centre, 2 leaves it, and 3 or an atom like it attacks. Protons on N, O, S and halogens are free to move, so the names are of the starting forms.", "total_charge": -1, "method": {"search": "A learned potential (OrbMol-v2), with a correction for the solvent that we fitted to DFT, searched at random for the complexes, intermediates and saddles, with protons passing directly or by way of the other molecules. It kept only paths on which the named etchant breaks the named bond, though a water may bind the centre too, and which leave the cluster's other bonds whole. So an attack by another of the molecules, on another bond or on a capping group may be faster. Most of that search ran on a quicker network that we taught to copy the potential, which then refined the lowest. All structures are closed shells, so no path by way of radicals, or of the solid's own electrons and holes, was searched.", "structures_and_vibrations": "B3LYP-D4 in PySCF, in a C-PCM continuum of water with SMD's radii (but at least 2 Å for metals), then converged the lowest candidates, followed each saddle downhill to both its ends by relaxations in short steps, and gave the vibrations, by differences of its forces. Its basis is def2-SVP on H to F, and def2-TZVP on heavier atoms without the main groups' f functions, with diffuse functions on N, chalcogens and halogens. Every structure, vibration and energy here is from DFT or beyond. ", "energies": "Final energies are single points by PySCF, in the def2-TZVPD basis with density fitting, in SMD's continuum of water at 25 °C, with SMD18's radii for Br and I and at least 2 Å for each metal. Elements past Kr have def2's scalar-relativistic core potentials, and there is no other relativity, no spin–orbit coupling and no counterpoise correction. The second continuum is C-PCM, with 1.2 times the van der Waals radii (1.32 Å for H, and at least 2.4 Å for metals) and no surface tensions. The values in a vacuum are on the same structures. There most ions with two or more negative charges don't bind their last electrons, which only the basis holds in. CCSD(T) is a composite estimate of its basis limit in a vacuum, with ωB97M-V's solvation energy added: Hartree–Fock in quadruple zeta, MP2's correlation extrapolated from triple and quadruple zeta (both by PySCF), and Psi4's DLPNO-CCSD(T) less its local MP2 in triple zeta, with its normal cut-offs, but for a tight one on pairs and looser ones on triples. The bases are jun-cc-pV(n+d)Z for H, B to F and Al to Cl, cc-pwCVnZ for the d block, and aug-cc-pwCVnZ less its highest diffuse shell for the heavier p block, with core potentials from Cu on. The d block's outer cores and the heavier p block's d shells are correlated, and other cores are frozen. On 14 small reactions of ours, the local approximation was 0.014 eV (0.6% of their mean size) from canonical CCSD(T) on average, and at most 0.04 eV (3%), and bound every complex a little too weakly.", "charges_and_bond_orders": "Charges, Wiberg's bond orders (both in intrinsic atomic orbitals) and frontier levels are ωB97M-V's in SMD. Atoms are numbered by their lines in that point's own structure, and angles are in degrees.", "free_energies": "A free energy adds to each method's energy the zero-point and thermal terms of a rigid rotor and harmonic oscillator, with Grimme's free-rotor entropy for soft modes, at 1 mol/L. Each state is the lowest arrangement that was found for it, with no symmetry number or entropy of conformers, so values are for one bond. Changes of conformer and of hydrogen bonds, the moves of protons away from an intermediate's centre or within the reactants' and products' complexes, and a metal's uptake of water are all taken to be fast.", "barriers_and_rates": "The barrier is the largest rise in free energy along the path, from the separate reactants, their complex, or any intermediate that is reached before that rise's top. B3LYP-D4, with estimated thermal terms, judges which minima off the path are so reached. But where such a minimum seemed deep enough to raise the barrier, and its way in lay within about 30 kJ/mol of that top, ωB97M-V at 25 °C settles it for all methods. Every method's barrier is along the path that is lowest by ωB97M-V, which needn't be its own lowest. Rates are Eyring's, with no tunnelling or recrossing. The continuum is that of pure water at 25 °C at every temperature, which is a rough stand-in for a hot or concentrated bath, and its own entropy is counted in the energy. Bringing molecules together costs a gas's entropy here, so a barrier from the separate reactants probably grows too fast with temperature, by roughly 15 kJ/mol in 100 K, and these rates give no reliable activation energy."}, "known_errors": "These calculations missed their check against measurements, in every method. On 31 measured rates of molecules in water, ωB97M-V's barriers are 13 kJ/mol (17%) off on average, which is over a hundredfold in rate. It orders 49 of 53 clearly different pairs of molecules' rates rightly, but its differences are about as far off as the measured ones are large. Against 19 etch rates of Si, Ge and their compounds, each taken as one site's barrier, it's 27 kJ/mol (30%) off, and orders only 16 of 21 clear pairs rightly, so it doesn't predict selectivities. Its 22 activation energies are 30 kJ/mol (51%) too low on average. No molecule tested an oxidation, fluoride's attack on Si, or any bond of Si or Ge but Si–O, and nothing tested HfO₂, ZrO₂, a low-k film or any III–V compound but AlN. For Si–Si and Si–H bonds, ωB97M-V's barriers are 4 kJ/mol (5%) off on average against five etch rates of silicon, in baths with no oxidant. In our own tests, three new searches in place of the one, with an earlier and less thorough way of following them up, moved 102 barriers by 4 kJ/mol (6%) on average, 13 of them by over 10, and by at most 26. Converging and vibrating the structures again in a triple-zeta basis on every atom moved 21 smaller cases' barriers by 1.2 kJ/mol (1.4%) on average, and by at most 4. The forces leave out the grid's response. Adding it, on a finer grid, moved 34 structures' free energies by 0.3 kJ/mol on average (0.4% of a typical barrier), and by at most 3.", "separate_reactants": {"about": "The zero of every level is the cluster alone at 1 mol/L, and the etchant together with its waters at 1 mol/L, each in the continuum. The etchant's waters are arranged as in a further search, for forms with fewer hydrogen bonds, whose softer vibrations lower the free energy. ", "cluster": {"centre": "Si2", "centre's_charge": 0.56, "centre's_neighbours": [{"atoms": "Si2–Si4", "group": "SiH₃, which leaves", "length_ang": 2.345, "bond_order": 0.97, "charge": 0.39}, {"atoms": "Si2–O1", "group": "OH", "length_ang": 1.681, "bond_order": 0.74, "charge": -0.9, "hydrogen_bonds_accepted": 0, "angle_from_the_leaving_atom": 106}, {"atoms": "Si2–Si3", "group": "SiH₃", "length_ang": 2.354, "bond_order": 0.95, "charge": 0.36, "angle_from_the_leaving_atom": 110}, {"atoms": "Si2–Ge5", "group": "GeH₃", "length_ang": 2.4, "bond_order": 0.94, "charge": 0.2, "angle_from_the_leaving_atom": 110}], "highest_filled_eV": -9.168, "lowest_empty_eV": 0.744}, "etchant_with_its_waters": {"molecules": "HF₂⁻ + 3 H₂O", "highest_filled_eV": -11.33, "imaginary_modes_counted_as_real_per_cm": ["52i"]}}, "mechanism": "associative: the centre takes a new group, and the bond breaks afterwards", "lowest_path_found": [{"point": "the reactants' complex", "molecules": "GeSi₃H₁₀O + HF₂⁻ + 3 H₂O", "free_energy_at_25_C_kJ_per_mol": {"ωB97M-V": 29.8, "PBE0-D3(BJ)": 24.6, "r²SCAN-D4": 20.5, "LC-ωPBE-D3(BJ)": 31.8, "ωB97M-V in C-PCM": 27.2}, "energy_without_thermal_terms_by_ωB97M-V_kJ_per_mol": -39.2, "centre": "Si2", "centre's_charge": 0.54, "centre's_neighbours": [{"atoms": "Si2–Si5", "group": "SiH₃, which leaves", "length_ang": 2.353, "bond_order": 0.96, "charge": 0.36}, {"atoms": "Si2–O1", "group": "OH", "length_ang": 1.674, "bond_order": 0.74, "charge": -0.87, "hydrogen_bonds_accepted": 2, "angle_from_the_leaving_atom": 110}, {"atoms": "Si2–Si3", "group": "SiH₃", "length_ang": 2.346, "bond_order": 0.98, "charge": 0.38, "angle_from_the_leaving_atom": 111}, {"atoms": "Si2–Ge4", "group": "GeH₃", "length_ang": 2.4, "bond_order": 0.95, "charge": 0.2, "angle_from_the_leaving_atom": 109}]}, {"point": "saddle 1", "what": "Between the two ends of its descents, Si2–F7 forms, H24 moves from O10 to F6 and H26 moves from F7 to O10.", "unstable_mode_per_cm": "109i", "that_mode_mostly_changes": ["Si2–F7", "F7–H26"], "free_energy_at_25_C_kJ_per_mol": {"ωB97M-V": 61.5, "PBE0-D3(BJ)": 64.1, "r²SCAN-D4": 51.7, "LC-ωPBE-D3(BJ)": 71.4, "ωB97M-V in C-PCM": 53.2}, "energy_without_thermal_terms_by_ωB97M-V_kJ_per_mol": -14.9, "centre": "Si2", "centre's_charge": 0.69, "centre's_neighbours": [{"atoms": "Si2–Si5", "group": "SiH₃, which leaves", "length_ang": 2.35, "bond_order": 0.94, "charge": 0.35}, {"atoms": "Si2–O1", "group": "OH", "length_ang": 1.688, "bond_order": 0.71, "charge": -0.88, "hydrogen_bonds_accepted": 1, "angle_from_the_leaving_atom": 120}, {"atoms": "Si2–Si3", "group": "SiH₃", "length_ang": 2.345, "bond_order": 0.94, "charge": 0.37, "angle_from_the_leaving_atom": 116}, {"atoms": "Si2–Ge4", "group": "GeH₃", "length_ang": 2.45, "bond_order": 0.84, "charge": 0.07, "angle_from_the_leaving_atom": 100}, {"atoms": "Si2–F7", "group": "F", "length_ang": 2.144, "bond_order": 0.19, "charge": -0.68, "hydrogen_bonds_accepted": 1, "angle_from_the_leaving_atom": 79}], "other_changing_bonds": [{"atoms": "F6–H24", "length_ang": 1.118, "bond_order": 0.43}, {"atoms": "F7–H26", "length_ang": 1.506, "bond_order": 0.16}, {"atoms": "O10–H24", "length_ang": 1.234, "bond_order": 0.4}]}, {"point": "intermediate 1", "what": "an adduct", "molecules": "GeSi₃H₁₀OF⁻ + HF + 3 H₂O", "free_energy_at_25_C_kJ_per_mol": {"ωB97M-V": 47.0, "PBE0-D3(BJ)": 49.9, "r²SCAN-D4": 38.9, "LC-ωPBE-D3(BJ)": 62.5, "ωB97M-V in C-PCM": 38.8}, "energy_without_thermal_terms_by_ωB97M-V_kJ_per_mol": -31.0, "centre": "Si2", "centre's_charge": 0.82, "centre's_neighbours": [{"atoms": "Si2–Si5", "group": "SiH₃, which leaves", "length_ang": 2.35, "bond_order": 0.93, "charge": 0.31}, {"atoms": "Si2–O1", "group": "OH", "length_ang": 1.699, "bond_order": 0.69, "charge": -0.89, "hydrogen_bonds_accepted": 1, "angle_from_the_leaving_atom": 121}, {"atoms": "Si2–Si3", "group": "SiH₃", "length_ang": 2.344, "bond_order": 0.93, "charge": 0.33, "angle_from_the_leaving_atom": 117}, {"atoms": "Si2–Ge4", "group": "GeH₃", "length_ang": 2.575, "bond_order": 0.68, "charge": -0.04, "angle_from_the_leaving_atom": 89}, {"atoms": "Si2–F7", "group": "F", "length_ang": 1.819, "bond_order": 0.36, "charge": -0.64, "hydrogen_bonds_accepted": 1, "angle_from_the_leaving_atom": 92}]}, {"point": "held point 1", "what": "No lower saddle was found for this part, in which Si2–Si5 breaks. In its place this is the structure relaxed with Si2–Si5 held apart, from which DFT falls to the bonded side when it's let go.", "force_left_on_that_bond_eV_per_ang": 0.09, "free_energy_at_25_C_kJ_per_mol": {"ωB97M-V": 80.0, "PBE0-D3(BJ)": 85.4, "r²SCAN-D4": 76.8, "LC-ωPBE-D3(BJ)": 103.0, "ωB97M-V in C-PCM": 74.2}, "energy_without_thermal_terms_by_ωB97M-V_kJ_per_mol": 5.1, "centre": "Si2", "centre's_charge": 1.14, "centre's_neighbours": [{"atoms": "Si2–Si5", "group": "SiH₃, which leaves", "length_ang": 3.817, "bond_order": 0.06, "charge": -0.29}, {"atoms": "Si2–O1", "group": "OH", "length_ang": 1.65, "bond_order": 0.77, "charge": -0.89, "hydrogen_bonds_accepted": 1, "angle_from_the_leaving_atom": 86}, {"atoms": "Si2–Si3", "group": "SiH₃", "length_ang": 2.362, "bond_order": 0.93, "charge": 0.32, "angle_from_the_leaving_atom": 71}, {"atoms": "Si2–Ge4", "group": "GeH₃", "length_ang": 2.401, "bond_order": 0.93, "charge": 0.17, "angle_from_the_leaving_atom": 74}, {"atoms": "Si2–F7", "group": "F", "length_ang": 1.649, "bond_order": 0.58, "charge": -0.6, "hydrogen_bonds_accepted": 0, "angle_from_the_leaving_atom": 172}]}, {"point": "intermediate 2", "what": "an intermediate with the bond broken and a new group on the centre", "molecules": "GeSi₂H₇OF + SiH₃⁻ + HF + 3 H₂O", "free_energy_at_25_C_kJ_per_mol": {"ωB97M-V": 70.4, "PBE0-D3(BJ)": 74.4, "r²SCAN-D4": 66.0, "LC-ωPBE-D3(BJ)": 91.8, "ωB97M-V in C-PCM": 64.6}, "energy_without_thermal_terms_by_ωB97M-V_kJ_per_mol": 5.7, "centre": "Si2", "centre's_charge": 1.13, "centre's_neighbours": [{"atoms": "Si2–Si5", "group": "SiH₃, which leaves", "length_ang": 4.018, "bond_order": 0, "charge": -0.23}, {"atoms": "Si2–O1", "group": "OH", "length_ang": 1.644, "bond_order": 0.79, "charge": -0.89, "hydrogen_bonds_accepted": 1, "angle_from_the_leaving_atom": 76}, {"atoms": "Si2–Si3", "group": "SiH₃", "length_ang": 2.361, "bond_order": 0.93, "charge": 0.33, "angle_from_the_leaving_atom": 75}, {"atoms": "Si2–Ge4", "group": "GeH₃", "length_ang": 2.396, "bond_order": 0.93, "charge": 0.18, "angle_from_the_leaving_atom": 74}, {"atoms": "Si2–F7", "group": "F", "length_ang": 1.651, "bond_order": 0.58, "charge": -0.6, "hydrogen_bonds_accepted": 0, "angle_from_the_leaving_atom": 178}]}, {"point": "saddle 2", "what": "Between the two ends of its descents, H24 moves from O9 to Si5 and H25 moves from F7 to O9.", "unstable_mode_per_cm": "326i", "that_mode_mostly_changes": ["Si5–H24", "F7–H25", "O9–H24", "O9–H25"], "free_energy_at_25_C_kJ_per_mol": {"ωB97M-V": 77.8, "PBE0-D3(BJ)": 79.7, "r²SCAN-D4": 69.1, "LC-ωPBE-D3(BJ)": 95.1, "ωB97M-V in C-PCM": 73.7}, "energy_without_thermal_terms_by_ωB97M-V_kJ_per_mol": 12.5, "centre": "Si2", "centre's_charge": 1.14, "centre's_neighbours": [{"atoms": "Si2–Si5", "group": "SiH₃, which leaves", "length_ang": 4.126, "bond_order": 0, "charge": -0.17}, {"atoms": "Si2–O1", "group": "OH", "length_ang": 1.648, "bond_order": 0.79, "charge": -0.9, "hydrogen_bonds_accepted": 1, "angle_from_the_leaving_atom": 88}, {"atoms": "Si2–Si3", "group": "SiH₃", "length_ang": 2.356, "bond_order": 0.94, "charge": 0.35, "angle_from_the_leaving_atom": 68}, {"atoms": "Si2–Ge4", "group": "GeH₃", "length_ang": 2.4, "bond_order": 0.92, "charge": 0.16, "angle_from_the_leaving_atom": 71}, {"atoms": "Si2–F6", "group": "F", "length_ang": 1.648, "bond_order": 0.59, "charge": -0.6, "hydrogen_bonds_accepted": 0, "angle_from_the_leaving_atom": 165}], "other_changing_bonds": [{"atoms": "Si5–H24", "length_ang": 2.036, "bond_order": 0.36}, {"atoms": "F7–H25", "length_ang": 1.241, "bond_order": 0.32}, {"atoms": "O9–H24", "length_ang": 1.103, "bond_order": 0.54}, {"atoms": "O9–H25", "length_ang": 1.125, "bond_order": 0.51}]}, {"point": "the products' complex", "molecules": "GeSi₂H₇OF₂⁻ + SiH₄ + 3 H₂O", "free_energy_at_25_C_kJ_per_mol": {"ωB97M-V": -87.0, "PBE0-D3(BJ)": -52.9, "r²SCAN-D4": -75.9, "LC-ωPBE-D3(BJ)": -61.7, "ωB97M-V in C-PCM": -93.0}, "energy_without_thermal_terms_by_ωB97M-V_kJ_per_mol": -155.6, "centre": "Si2", "centre's_charge": 1.25, "centre's_neighbours": [{"atoms": "Si2–Si5", "group": "SiH₄, which leaves", "length_ang": 4.918, "bond_order": 0, "charge": 0.56}, {"atoms": "Si2–O1", "group": "OH", "length_ang": 1.689, "bond_order": 0.69, "charge": -0.88, "hydrogen_bonds_accepted": 1}, {"atoms": "Si2–Si3", "group": "SiH₃", "length_ang": 2.359, "bond_order": 0.9, "charge": 0.29}, {"atoms": "Si2–Ge4", "group": "GeH₃", "length_ang": 2.409, "bond_order": 0.87, "charge": 0.1}, {"atoms": "Si2–F6", "group": "F", "length_ang": 1.758, "bond_order": 0.43, "charge": -0.67, "hydrogen_bonds_accepted": 0}, {"atoms": "Si2–F7", "group": "F", "length_ang": 1.773, "bond_order": 0.43, "charge": -0.68, "hydrogen_bonds_accepted": 0}], "imaginary_modes_counted_as_real_per_cm": ["6i"]}], "barrier": {"at_25_C_kJ_per_mol": {"ωB97M-V": 80.0, "PBE0-D3(BJ)": 85.4, "r²SCAN-D4": 76.8, "LC-ωPBE-D3(BJ)": 103.0, "ωB97M-V in C-PCM": 74.2}, "range_over_the_methods_kJ_per_mol": 28.8, "that_range_as_percent_of_ωB97M-V's_barrier": 36, "by_ωB97M-V_it_runs": "from the separate reactants to held point 1", "its_parts_by_ωB97M-V_kJ_per_mol": {"energy_in_a_vacuum": -73.4, "the_continuum": 78.5, "zero_point_energy": 8.0, "thermal_enthalpy": -7.5, "minus_T_times_entropy": 74.4}, "the_same_rise_by_the_structures'_B3LYP-D4_kJ_per_mol": 102.6}, "rates": [{"celsius": 25, "barrier_by_ωB97M-V_kJ_per_mol": 80.0, "log10_of_the_rate_per_second_with_1_mol_per_L_of_etchant": {"ωB97M-V": -1.2, "PBE0-D3(BJ)": -2.2, "r²SCAN-D4": -0.7, "LC-ωPBE-D3(BJ)": -5.3, "ωB97M-V in C-PCM": -0.2}, "log10_of_the_dilute_rate_constant_from_the_separate_reactants_by_ωB97M-V_L_per_mol_s": -1.2}, {"celsius": 80, "barrier_by_ωB97M-V_kJ_per_mol": 92.8, "log10_of_the_rate_per_second_with_1_mol_per_L_of_etchant": {"ωB97M-V": -0.9, "PBE0-D3(BJ)": -1.7, "r²SCAN-D4": -0.4, "LC-ωPBE-D3(BJ)": -4.3, "ωB97M-V in C-PCM": 0.0}}], "another_path": {"mechanism": "associative: the centre takes a new group, and the bond breaks afterwards", "points": ["the reactants' complex", "saddle 1", "intermediate 1", {"point": "saddle 3", "what": "Between the two ends of its descents, Si2–Si5 breaks and H11 moves from O1 to Si5.", "unstable_mode_per_cm": "46i", "that_mode_mostly_changes": ["Si2–Si5", "Si5–H11"], "free_energy_at_25_C_kJ_per_mol": {"ωB97M-V": 88.9, "PBE0-D3(BJ)": 94.8, "r²SCAN-D4": 89.2, "LC-ωPBE-D3(BJ)": 112.0, "ωB97M-V in C-PCM": 78.4}, "energy_without_thermal_terms_by_ωB97M-V_kJ_per_mol": 20.9, "centre": "Si2", "centre's_charge": 1.12, "centre's_neighbours": [{"atoms": "Si2–Si5", "group": "SiH₃, which leaves", "length_ang": 3.642, "bond_order": 0.08, "charge": -0.27}, {"atoms": "Si2–O1", "group": "OH", "length_ang": 1.672, "bond_order": 0.7, "charge": -0.87, "hydrogen_bonds_accepted": 2, "angle_from_the_leaving_atom": 64}, {"atoms": "Si2–Si3", "group": "SiH₃", "length_ang": 2.355, "bond_order": 0.93, "charge": 0.34, "angle_from_the_leaving_atom": 75}, {"atoms": "Si2–Ge4", "group": "GeH₃", "length_ang": 2.4, "bond_order": 0.92, "charge": 0.17, "angle_from_the_leaving_atom": 86}, {"atoms": "Si2–F6", "group": "F", "length_ang": 1.641, "bond_order": 0.6, "charge": -0.59, "hydrogen_bonds_accepted": 0, "angle_from_the_leaving_atom": 164}], "other_changing_bonds": [{"atoms": "Si5–H11", "length_ang": 2.331, "bond_order": 0.15}]}, "the products' complex"], "barrier_at_25_C_kJ_per_mol": {"ωB97M-V": 88.9, "PBE0-D3(BJ)": 94.8, "r²SCAN-D4": 89.2, "LC-ωPBE-D3(BJ)": 112.0, "ωB97M-V in C-PCM": 78.4}}, "net_reaction": {"about": "That bond's reaction with the neutral reagent, between separate molecules in the continuum with no explicit water, each at 1 mol/L but for water, which is pure. Against eight measured equilibria, ωB97M-V's net reactions are 28 kJ/mol (109%) too favourable for the four in which HF replaces a borate's OH, and 6 (47%) off on average for the rest. Against the NBS tables (Wagman et al., J. Phys. Chem. Ref. Data 11, Suppl. 2, 1982), ωB97M-V in SMD hydrates a lone HF 14 kJ/mol (43%) too weakly, and a water 4 kJ/mol (16%) too strongly, which by itself makes the side with HF too high.", "smiles": "F + O[Si]([SiH3])([SiH3])[GeH3] >> O[Si](F)([SiH3])[GeH3] + [SiH4]", "free_energy_at_25_C_kJ_per_mol": {"ωB97M-V": -135.4, "PBE0-D3(BJ)": -110.3, "r²SCAN-D4": -128.3, "LC-ωPBE-D3(BJ)": -119.0, "CCSD(T)": -128.2, "ωB97M-V in C-PCM": -136.0}, "energy_without_thermal_terms_by_ωB97M-V_kJ_per_mol": -127.7}, "starts_in_the_search": 8537, "doubts": ["Some of these results are doubtful; see the notes after them."], "series": ["Si(OH)–SiH₃, with SiH₃ or GeH₃ on the centre, in which what changes is the number of GeH₃ groups on the centre", "Si(SiH₃)(OH)R–SiH₃, in which what changes is the group R on the centre", "Si(GeH₃)(SiH₃)(OH)–SiH₃ with each etchant"], "structures_ang": {"the separate cluster": ["O -1.982 -0.165 -0.846", "Si -0.429 -0.033 -0.214", "Si 0.600 -2.144 -0.056", "Si 0.759 1.325 -1.713", "Ge -0.472 0.991 1.957", "H -2.630 -0.680 -0.341", "H -0.190 -3.050 0.821", "H 0.728 -2.783 -1.394", "H 1.961 -1.992 0.527", "H 0.803 0.715 -3.069", "H 0.138 2.673 -1.819", "H 2.151 1.479 -1.215", "H 0.954 1.070 2.539", "H -1.346 0.171 2.931", "H -1.046 2.422 1.889"], "the reactants' complex": ["O -0.053 -0.124 0.131", "Si 0.440 0.751 -1.209", "Si 0.207 -0.691 -3.045", "Ge 2.733 1.420 -0.979", "Si -0.907 2.661 -1.479", "F -1.302 -2.891 2.629", "F -0.881 -1.125 4.020", "O -0.051 0.935 2.543", "O 0.867 -2.679 0.926", "O -2.448 -1.593 0.476", "H -0.048 0.321 1.032", "H -1.205 -1.130 -3.203", "H 1.060 -1.899 -2.878", "H 0.625 0.018 -4.283", "H 2.922 2.337 0.249", "H 3.200 2.194 -2.230", "H 3.652 0.191 -0.801", "H -2.336 2.289 -1.665", "H -0.460 3.431 -2.671", "H -0.809 3.544 -0.285", "H -1.091 -1.991 3.356", "H -0.708 1.643 2.624", "H -0.378 0.208 3.129", "H 0.135 -2.862 1.551", "H 0.635 -1.796 0.570", "H -2.131 -2.115 1.243", "H -1.669 -1.045 0.247"], "saddle 1": ["O 0.606 0.244 0.959", "Si -0.032 1.060 -0.374", "Si -2.080 2.166 -0.085", "Ge 1.554 2.924 -0.264", "Si 0.413 0.268 -2.542", "F -1.206 -3.636 1.833", "F -1.385 -0.599 -0.494", "O 2.122 -1.966 0.344", "O -1.024 -1.083 2.706", "O -0.363 -2.889 -0.231", "H 0.596 -2.669 -0.085", "H -1.937 3.645 0.053", "H -2.754 1.682 1.152", "H -3.006 1.930 -1.227", "H 1.509 3.762 1.050", "H 3.054 2.523 -0.410", "H 1.329 3.972 -1.396", "H -0.811 0.269 -3.391", "H 1.432 1.087 -3.263", "H 0.934 -1.126 -2.506", "H -0.030 -0.283 1.508", "H 2.671 -1.797 -0.438", "H -1.108 -2.041 2.489", "H -0.801 -3.311 0.842", "H -0.597 -1.059 3.576", "H -0.802 -1.982 -0.371", "H 1.714 -1.094 0.565"], "intermediate 1": ["O 0.438 0.389 0.978", "Si -0.344 0.779 -0.479", "Si -2.046 2.389 -0.555", "Ge 1.416 2.644 -0.718", "Si 0.375 -0.107 -2.533", "F -1.035 -3.534 2.377", "F -1.507 -0.592 -0.207", "O 2.080 -1.796 0.563", "O -0.961 -0.846 2.998", "O -0.335 -2.969 0.167", "H 0.605 -2.650 0.249", "H -1.931 3.325 0.601", "H -3.450 1.882 -0.554", "H -1.878 3.210 -1.789", "H 1.390 3.715 0.428", "H 2.898 2.134 -0.638", "H 1.452 3.544 -2.002", "H -0.362 -1.299 -3.050", "H 0.269 0.958 -3.572", "H 1.815 -0.494 -2.469", "H -0.105 -0.104 1.642", "H 2.616 -1.664 -0.234", "H -0.474 -0.703 3.824", "H -0.723 -3.318 1.397", "H -0.997 -1.820 2.891", "H -0.844 -2.145 -0.036", "H 1.638 -0.927 0.721"], "held point 1": ["O 0.539 -0.958 -1.330", "Si -0.895 -0.225 -1.687", "Si -0.869 2.127 -1.471", "Ge -2.766 -1.408 -0.756", "Si -1.026 0.700 2.014", "F 2.982 -0.932 2.039", "F -1.012 -0.467 -3.314", "O 2.735 0.672 -1.504", "O 2.157 1.099 1.109", "O 0.801 -2.232 0.994", "H 0.642 -1.443 -0.457", "H -2.025 2.599 -0.670", "H 0.396 2.646 -0.900", "H -1.013 2.713 -2.839", "H -3.156 -2.555 -1.717", "H -2.444 -2.024 0.617", "H -3.983 -0.476 -0.606", "H -0.979 1.520 3.300", "H -1.047 -0.682 2.679", "H -2.523 0.808 1.769", "H 2.629 -0.015 1.642", "H 3.563 0.175 -1.588", "H 2.019 -0.004 -1.559", "H 2.381 1.036 0.140", "H 1.155 1.040 1.167", "H 0.106 -1.826 1.545", "H 1.634 -1.891 1.385"], "intermediate 2": ["O 0.236 -1.156 -0.927", "Si -1.337 -0.799 -1.240", "Si -2.755 -1.200 0.605", "Ge -1.477 1.331 -2.328", "Si -0.257 1.922 1.512", "F 3.149 -0.940 2.008", "F -1.812 -1.885 -2.389", "O 2.392 0.323 -1.714", "O 2.809 1.070 0.834", "O 0.997 -2.326 1.300", "H 0.504 -1.615 -0.071", "H -3.501 -2.473 0.386", "H -1.978 -1.336 1.862", "H -3.748 -0.106 0.746", "H -2.797 2.033 -1.950", "H -0.304 2.245 -1.927", "H -1.454 1.158 -3.864", "H -0.892 3.278 1.214", "H -0.953 1.678 2.849", "H -1.220 1.092 0.662", "H 2.996 0.035 1.446", "H 1.612 -0.249 -1.513", "H 3.065 -0.279 -2.066", "H 2.732 0.827 -0.133", "H 1.866 1.403 1.092", "H 0.329 -2.195 1.991", "H 1.797 -1.835 1.616"], "saddle 2": ["O -0.194 -1.651 0.750", "Si -1.507 -1.144 -0.107", "Si -3.014 -0.115 1.384", "Ge -0.852 -0.031 -2.130", "Si -0.425 2.740 0.768", "F -2.292 -2.496 -0.627", "F 3.395 0.456 1.045", "O 3.061 -0.407 -1.392", "O 1.232 0.379 2.001", "O 1.770 -2.659 -0.656", "H 0.759 -0.407 1.630", "H -2.316 0.729 2.383", "H -3.996 0.703 0.631", "H -3.752 -1.193 2.100", "H -2.040 0.728 -2.754", "H -0.362 -1.083 -3.150", "H 0.292 0.968 -1.877", "H 0.179 3.685 -0.257", "H -1.117 3.762 1.656", "H -1.636 2.283 -0.032", "H 2.251 -1.857 -1.001", "H 3.213 -0.028 -0.483", "H 2.410 0.183 -1.803", "H 0.678 1.240 1.592", "H 2.262 0.407 1.550", "H 1.442 -3.120 -1.443", "H 0.561 -2.073 0.224"], "the products' complex": ["O -1.120 -0.931 -0.349", "Si -1.805 0.317 0.561", "Si -3.806 -0.071 1.747", "Ge -0.685 2.449 0.586", "Si 3.034 0.950 -0.049", "F -2.672 0.848 -0.872", "F -0.928 -0.201 2.012", "O 2.240 -2.113 -1.740", "O 0.273 -0.404 -2.604", "O 0.874 -2.603 0.600", "H -0.464 -1.495 0.125", "H -3.944 0.899 2.875", "H -5.060 0.042 0.945", "H -3.821 -1.427 2.373", "H -1.677 3.644 0.548", "H 0.210 2.641 -0.671", "H 0.245 2.718 1.798", "H 2.769 1.224 -1.481", "H 1.859 0.293 0.565", "H 4.221 0.067 0.075", "H 1.376 -2.195 1.321", "H 1.436 -2.475 -0.204", "H 2.270 -2.880 -2.332", "H 0.589 0.510 -2.539", "H 1.574 -1.500 -2.143", "H 3.307 2.229 0.652", "H -0.295 -0.535 -1.800"], "saddle 3": ["O 0.196 -0.357 -0.261", "Si 0.128 0.766 0.975", "Si 1.495 0.170 2.798", "Ge -2.130 1.381 1.509", "Si -0.875 -2.620 1.863", "F 0.814 2.068 0.246", "F -1.933 2.620 -2.215", "O 1.287 0.420 -4.080", "O -1.018 0.406 -2.629", "O 2.507 -0.538 -1.821", "H -0.113 -1.228 0.157", "H 0.678 -0.443 3.874", "H 2.547 -0.787 2.368", "H 2.161 1.384 3.352", "H -3.110 0.777 0.484", "H -2.296 2.916 1.500", "H -2.505 0.863 2.911", "H -1.784 -2.186 3.004", "H 0.119 -3.428 2.689", "H -1.722 -3.785 1.360", "H -0.228 0.462 -3.229", "H 1.823 0.080 -3.320", "H 1.632 1.309 -4.256", "H -0.650 0.061 -1.782", "H -1.541 1.703 -2.385", "H 2.796 -1.462 -1.883", "H 1.722 -0.554 -1.229"]}, "notes_on_the_results": {"doubts": ["The highest point of the climb is held point 1, and no saddle, so the barrier is only a rough one."]}, "run_times": ["search by a learned potential (OrbMol-v2) plus a model of solvation (27 atoms): 757 s on 32 vCPUs (AMD EPYC).", "convergence of saddles, with the descents to their ends, by B3LYP-D4 in C-PCM water, in PySCF, 4 runs (27 atoms): 844 to 1,009 s each on 8 vCPUs (AMD EPYC, Intel Xeon).", "relaxation of the lowest candidates by B3LYP-D4 in C-PCM water, in PySCF, 4 runs (27 atoms): 410 to 1,562 s each on 8 vCPUs (AMD EPYC).", "vibrations by B3LYP-D4 in C-PCM water, in PySCF, 8 runs (27 atoms): 444 to 702 s each on 32 vCPUs (AMD EPYC, Intel Xeon).", "search by a learned potential (OrbMol-v2) plus a model of solvation, 3 runs (12 to 15 atoms): 24 to 333 s each on 16 vCPUs (AMD EPYC).", "relaxation of the lowest candidates by B3LYP-D4 in C-PCM water, in PySCF, 5 runs (2 to 15 atoms): 12 to 119 s each on 4 vCPUs (AMD EPYC).", "vibrations by B3LYP-D4 in C-PCM water, in PySCF (15 atoms): 145 s on 16 vCPUs (Intel Xeon).", "vibrations by B3LYP-D4 in C-PCM water, in PySCF, 4 runs (2 to 12 atoms): 7 to 247 s each on 4 vCPUs (AMD EPYC).", "search by a learned potential (OrbMol-v2) plus a model of solvation, 2 runs (2 to 5 atoms): 11 to 16 s each on 4 vCPUs (AMD EPYC).", "def2-TZVPD single points in PySCF, in four functionals in SMD water, and in ωB97M-V also in C-PCM and a vacuum, 13 runs (2 to 27 atoms): 11 to 1,230 s each on 4 vCPUs (AMD EPYC, Intel Xeon)."]}